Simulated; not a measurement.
{"formula": "Ba6In2OF", "space_group": "Fm-3m", "property": "relaxed structure and formation energy", "method": {"name": "r²SCAN+rVV10", "program": "dft"}, "notes": ["A learned potential took the relaxation's first steps, and DFT finished it. No distortion of lower symmetry was looked for, except any that an order of spins or orbitals brings, so the crystal may be unstable against one.", "The hull is built from a list of measured and predicted phases of these elements, in the same method. Most of those were relaxed by a learned potential and then loosely by DFT, which in a few left the potential's cell as it was.", "The states at the Fermi level are averaged over about 0.1 eV.", "The formation energy is relative to bcc Ba, fcc In, O₂ molecules and F₂ molecules.", "Our list of phases has no other structure of this formula, so none was compared."], "structure": {"cell": {"a": 10.995}, "sites": [["Ba", "24e", 0.2439, 0, 0], ["In", "8c", 0.25, 0.25, 0.25], ["O", "4a", 0, 0, 0], ["F", "4b", 0.5, 0.5, 0.5]], "relaxed_in": "r²SCAN+rVV10", "before_relaxation": {"source": "a calculated one from the Alexandria database", "space_group": "Fm-3m", "cell": {"a": 11.194}, "sites": [["Ba", "24e", 0.2435, 0, 0], ["In", "8c", 0.25, 0.25, 0.25], ["O", "4a", 0, 0, 0], ["F", "4b", 0.5, 0.5, 0.5]]}}, "values": {"formation_energy_eV_per_atom": -1.482, "energy_above_hull_meV_per_atom": 10, "cohesive_energy_eV_per_atom": 3.72, "band_gap_eV": 0.0, "states_at_fermi_level_per_eV_per_atom": 0.89, "unenhanced_sommerfeld_coefficient_mJ_per_K2_per_mol_of_atoms": 2.09, "density_g_per_cm3": 5.44, "volume_Å3_per_atom": 33.23, "magnetic_order": "none", "dimensions_of_bonding": 3, "is_polar": false, "nearest_neighbours_Å": {"Ba–O": 2.68, "Ba–F": 2.82, "Ba–In": 3.89}, "neighbours": {"Ba": "1 O at 2.68 Å, 1 F at 2.82 Å (O–Ba–F 180°), 4 Ba at 3.79 Å and 4 In at 3.89 Å", "In": "12 Ba at 3.89 Å [cuboctahedron]", "O": "6 Ba at 2.68 Å [OBa₆ octahedron]", "F": "6 Ba at 2.82 Å [FBa₆ octahedron]"}, "lowest_mixture_of_other_formulas": [{"formula": "Ba3InO", "space_group": "Pm-3m", "share_of_atoms": 0.5, "formation_energy_eV_per_atom": -1.438, "structure_is_from": "OQMD"}, {"formula": "Ba28In11", "space_group": "Imm2", "share_of_atoms": 0.339, "formation_energy_eV_per_atom": -0.398, "structure_is_by_analogy": true}, {"formula": "BaF2", "space_group": "Fm-3m", "share_of_atoms": 0.15, "formation_energy_eV_per_atom": -4.222, "structure_is_from": "the Materials Project"}, {"formula": "Ba3In2", "space_group": "P4_32_12", "share_of_atoms": 0.011, "formation_energy_eV_per_atom": -0.496, "structure_is_by_analogy": true}], "energy_above_that_mixture_meV_per_atom": 10}, "notes_on_the_results": {"notes": ["Weak moments appear on a coarse mesh of k-points, but not on the finest."], "on_the_method": {"known_error": "On compounds with a large volume per atom in our tests, it missed measured formation enthalpies by 0.06 eV per atom and volumes by 1.7% on average. Its competing phases and elements may have used any of our builds. Put on one zero, their energies agreed within 0.13 meV per atom in nine of ten, but about one magnetic run in fifty ended in another state."}}, "run_times": {"relaxation_and_ground_state": ["The learned potential PET-MAD, first guess at the structure, which DFT may not use (10 atoms): 11 s on 4 vCPUs (AMD EPYC).", "r²SCAN+rVV10 single point, 7 runs (10 atoms): from 10 s (5×5×5 k-mesh, light settings) to 18 s (5×5×5 k-mesh, spin-polarised, light settings) on 4 vCPUs (AMD EPYC), summing to 97 s.", "r²SCAN+rVV10 single point, 3 runs (spin-polarised): from 12 s (10 atoms, 7×7×7 k-mesh) to 15 s (20 atoms, 64 k-points, light settings) on 16 vCPUs (AMD EPYC), summing to 42 s.", "r²SCAN+rVV10 relaxation, 2 runs (10 atoms, 5×5×5 k-mesh, spin-polarised, 4 steps): 12 to 13 s each on 16 vCPUs (AMD EPYC).", "r²SCAN+rVV10 single point with band energies (10 atoms, 5×5×5 k-mesh, bands at 47 k-points): 9 s on 16 vCPUs (AMD EPYC).", "Together these used 27 vCPU-minutes."]}}